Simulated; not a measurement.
{"title": "A matched pair for the selective deposition of Ru: Ru(EtCp)₂, with BuNH₂ as the inhibitor, on TiN(100) and on Si₃N₄", "precursor": "Ru(EtCp)₂ [bis(ethylcyclopentadienyl)ruthenium]", "inhibitor": "BuNH₂ [butylamine]", "co-reactant": "H₂ [hydrogen]", "series": ["Selective deposition: Ru(EtCp)₂ [bis(ethylcyclopentadienyl)ruthenium], after each inhibitor, on two surfaces. The first is bare TiN(100), and the second is amorphous Si₃N₄ with 4.3 NH₂ and 4.3 NH per nm²"], "method": "Plane-wave PAW DFT, on periodic slabs. Learned potentials quenched any glass and proposed the poses and paths, and r²SCAN+rVV10 refined the lowest, so it gives the structures, bond lengths and charges. The other functionals' energies are single points on those structures, with hybrids only where the slab has a gap. A lower pose or path may exist, and only a few sorts of first reaction were searched. On a layer those were up to three sorts at what is left of the surface, and one attack on the inhibitor.", "known_errors": "Such calculations failed our test of whether they predict a measured selectivity. A kinetic rule, which we fixed beforehand, turned their energies into a call of growth on one surface, on the other, or with no selectivity. It was right for 22 of 50 published cases (44%), where always saying “no selectivity” is right for 25. Of the 25 selective cases it got 6 and had 3 backwards, and it called 9 of the other 25 selective. Where all the functionals agreed it was right for 19 of 38. On 24 further cases it got 11, as does that same guess. This tests the slabs, the energies and that rule together, and says nothing of any one energy's accuracy. The simpler comparisons of rates that are given here weren't tested themselves, and neither they nor the methods' agreement should be read as a forecast of whether or where a film grows. Each surface is one small, ideal patch, which is taken to stay as it is. A rate is that of the most reactive site that was found, however scarce, so a face with few such sites can seem as reactive as one with many. Steps, grain boundaries, dirt, later reactions, the precursor's decomposition in the gas and the growth of nuclei are left out, so a ratio of first steps' rates isn't a film's selectivity. This method's transition states missed our check against measurements: r²SCAN+rVV10 put 18 of 19, mostly of small molecules on silicon and metals, lower against the gas than experiments do, and was off by 0.38 eV on average (76% of their mean size, or 3.7 decades in a rate at 250 °C), and rev-vdW-DF2 by 0.30 eV (59%). A second check judged r²SCAN+rVV10's mean errors by pass marks that we fixed beforehand. Its measurements are mostly of small molecules, and its desorptions mostly of weakly bound ones, near 200 K. The 55 free-energy barriers to desorption from metals were 22% off, mostly too high, which passes, but is no better than guessing one value for all (rev-vdW-DF2 was 30% off, mostly too low, and misses). Without Au and Ag r²SCAN+rVV10's error is 32%, which would miss. The 31 on bare oxides and graphite were 18% off, which passes (rev-vdW-DF2 was 29% off, and misses). The 20 prefactors of desorption were 1.5 decades off, mostly too high, which only just passes, but is no better than guessing one value for all. The 16 free-energy barriers to a first reaction on metals were 26% off, mostly too low, which misses (rev-vdW-DF2 was 26% off, mostly too low, and misses). The 14 free-energy barriers to a layer's decomposition on metals were 51% off, mostly too high, which misses, and is no better than guessing one value for all (rev-vdW-DF2 was 50% off, and misses). The worst was four times too high, in a perfect layer that left its fragments no free site, and 3 more layers gave no value. The 10 chances that a precursor reacts at a collision were 4.2 decades off, too high in 8, which misses, and is no better than guessing one value for all (rev-vdW-DF2 was 4.0 decades off, too high in 8, and misses). About half of those references are our estimates from the dose that saturates a face, whereas the calculation is for its best site. The 12 chances that H₂ or CH₄ reacts at a collision with a metal were 1.6 decades off, too high in 12, which passes (rev-vdW-DF2 was 1.0 decades off, too high in 10, and passes). The 43 full layers' densities were 27% off, which misses. On metals the outcome was right for 42 of 43 molecules that react on heating, and 18 of 27 that leave whole, which misses. Another 5 of its slowest cases hadn't ended. No rate was checked for a precursor of Mo, Ru or Hf, on a native oxide, or for any precursor on a layer. The Si₃N₄ slab isn't in its lowest form. The values here count from the slab as it was prepared, unless they say otherwise.", "definitions": "Energies are electronic ones, in eV, with no zero-point term. A binding energy, a top and a reaction energy count from the surface and the molecule apart, and are negative where they lie lower. A reaction's top is its highest saddle, or what stands in for one, and its products may lie higher still. Its barrier is that top above the whole molecule's bound state, as it's given. No barrier was searched between that state and the gas or a path's start, so the desorption barrier is taken as the binding's size. A reaction's values are those of the site where its path was followed, and its product may lie lower at another. A table of the fastest reaction's rates takes each method's own fastest at each temperature. But on a layer each reaction's way in from the gas was followed too, and gives the top where it's the harder step. A layer's loss counts from the intact layer, with any co-reactant apart. It's that of one of the better-held molecules, so a weaker one may go sooner, and the last ones later. A method that has no value for it is given r²SCAN+rVV10's in the fates. Those and the uptakes are a freshly dosed layer's, before any co-reactant. A star marks what is bound to the surface, and ·H a molecule or ligand that has taken up a hydrogen.", "rates": {"about": "Rates are by transition-state theory, from each named method's energies on r²SCAN+rVV10's structures, with a value for each temperature. The spread is the range of the methods' logarithms. rev-vdW-DF2 and optB88-vdW are close kin, so their agreement shows little. Gases are ideal, with their translation, rigid rotation, symmetry number and spin. Calculated vibrations are r²SCAN+rVV10's harmonic ones, of the whole molecule and of the surface's light atoms that it engages. A small imaginary one counts as real, and any under 50 cm⁻¹ is raised to that. Estimated vibrations come from a rule of ours, which turns a gas's rigid motions into soft vibrations and is fitted to calculated ones, so their prefactors are only typical ones. On 919 calculated states, most of them outside that fit, it misses the free energy's thermal part by 12% on average (about 13-fold in a rate at 280 °C), and by far more with bulky ligands, so it's shifted to match a like calculated state where there is one. For a bulky precursor that is bonded or reacting on an insulator's layer, that shift instead comes from fits of ours to how tightly its structure is held, made on about 4,000 calculated states. With each face left out in turn, they miss those states' thermal part by 5% on average (about threefold in a rate at 250 °C). They're less sure in the most crowded states, and at a top that is no saddle. On a conductor's layer the same fits are used, and are less sure, since they were made on insulators. They're corrected there by half of their mean miss on the clean face, for that precursor or else for others. Every site is taken to cover 0.2 nm², to match the calculated one, to ignore its neighbours and to trap each molecule that strikes it while it's empty. Desorption follows from that by detailed balance. “At once” marks a constant over kT/h, about 10¹³ s⁻¹, where this theory fails and no spread is given. A reaction's rate is how fast an unreacted site is converted for good, if that were its only reaction. A product can fall back until its by-product leaves, or until a further step uses it up, which is assumed to take a second. Only the time that a site spends unreacted is counted, so a rate can exceed that step's. A layer's group that leaves as a molecule counts as lost only once it's in the gas. An H atom that splits off an arriving molecule on a metal is assumed not to return. The rate includes the wait for a molecule, so it can't exceed the collisions, and methods that all reach that limit may still differ on the barrier. Tunnelling, other conformers and a weakly bound molecule's free gliding are left out, so the spread isn't the whole error. These are single steps on an ideal face, and not rates of growth.", "celsius": [150, 250, 350], "pressures_Pa": {"precursor": 10, "inhibitor": 100, "co-reactant": 100}}, "surfaces": {"TiN(100)": {"is": "bare TiN(100)", "work_function_eV": {"r²SCAN+rVV10": 2.79}}, "Si₃N₄": {"is": "amorphous Si₃N₄ with 4.3 NH₂ and 4.3 NH per nm²", "note": "This is one patch of 1.2 nm² of one glass, whose sites differ from each other and from other patches'. Its top has tetrahedra that share an edge, which may be unusually reactive.", "slab's_band_edges_from_the_vacuum_eV": {"r²SCAN+rVV10": {"highest_filled": -4.53, "lowest_empty": -0.76}, "HSE06-D3(BJ)": {"highest_filled": -5.15, "lowest_empty": -0.75}}}}, "precursor_on_the_clean_surfaces": {"TiN(100)": {"cell": "1.16 nm², 104 atoms before the gas, 3×3 k-points and 510 eV", "doubts": ["Some of these results are doubtful; see the notes after them."], "whole_molecule": {"held_by": "no bond or hydrogen bond, going by distances", "shortest_distances_Å": {"its C to the face's Ti": 2.78}, "bader_charge_of_the_bound_molecule_e": -0.08, "binding_energy_eV": {"r²SCAN+rVV10": -1.09, "rev-vdW-DF2": -0.86, "optB88-vdW": -1.1, "spread": "0.24 eV (22%)"}, "vibrations": "calculated", "desorption": {"log10_prefactor_per_second_at_250_C": 17.9, "log10_rate_constant_per_second": {"r²SCAN+rVV10": [5.9, 8.2, 9.8], "rev-vdW-DF2": [8.6, 10.4, 11.6], "optB88-vdW": [5.8, 8.2, 9.7], "spread": [2.8, 2.2, 1.9]}}}, "fastest_reaction_by_r²SCAN+rVV10_at_250_C": {"equation": "Ru(EtCp)₂ → C₁₄H₁₇Ru* + H*, by C–H scission, on the face's metal atoms", "doubts": ["Some of these results are doubtful; see the notes after them."], "sort": "scission of one of its C–H bonds on the face's metal atoms", "lengths_at_its_top_Å": {"C–H, parting": 2.07}, "bader_charge_of_the_gas's_atoms_at_its_end_e": -1.14, "reaction_energy_eV": {"r²SCAN+rVV10": -0.68, "rev-vdW-DF2": -0.2, "optB88-vdW": -0.58, "spread": "0.48 eV (71%)"}, "vibrations": "calculated", "log10_prefactor_per_second_at_250_C": 13.2, "notes_on_the_results": {"doubts": ["By r²SCAN+rVV10 at 250 °C its H could return within a second, so its rate holds only if that H is carried off.", "On its path the molecule comes near its periodic image, so the values include that contact.", "Its reaction energy is that of a lower form of the product, to which no way was calculated."]}}, "other_reactions": [{"equation": "Ru(EtCp)₂ → C₁₄H₁₇Ru* + H*, by C–H scission, with the H going to the face's N", "doubts": ["Some of these results are doubtful; see the notes after them."], "r²SCAN+rVV10": {"reaction_energy_eV": -0.38}, "notes_on_the_results": {"doubts": ["At 250 °C its product mostly falls back.", "On its path the molecule comes near its periodic image, so the values include that contact."]}}, {"equation": "Ru(EtCp)₂ → Ru(EtCp)* + EtCp*", "r²SCAN+rVV10": {"reaction_energy_eV": -1.98}}], "notes_on_the_results": {"doubts": ["The program warned of the electronic state or energy of the bound molecule (density in vacuum)."]}}, "Si₃N₄": {"cell": "1.16 nm², 105 atoms before the gas, 1×1 k-points and 510 eV", "doubts": ["Some of these results are doubtful; see the notes after them."], "whole_molecule": {"held_by": "no bond or hydrogen bond, going by distances", "shortest_distances_Å": {"its H to the face's Si": 2.65}, "bader_charge_of_the_bound_molecule_e": -0.01, "binding_energy_eV": {"r²SCAN+rVV10": -0.91, "rev-vdW-DF2": -0.8, "optB88-vdW": -1.08, "HSE06-D3(BJ)": -1.05, "ωB97M-V": -1.04, "spread": "0.28 eV (31%)"}, "vibrations": "calculated", "desorption": {"log10_prefactor_per_second_at_250_C": 17.6, "log10_rate_constant_per_second": {"r²SCAN+rVV10": [8.0, 9.8, 11.0], "rev-vdW-DF2": [9.3, 10.9, 12.0], "optB88-vdW": [6.0, 8.2, 9.7], "HSE06-D3(BJ)": [6.3, 8.5, 9.9], "ωB97M-V": [6.5, 8.6, 10.0], "spread": [3.3, 2.3]}}}, "fastest_reaction_by_r²SCAN+rVV10_at_250_C": {"equation": "N–H* + Ru(EtCp)₂ → N–Ru(EtCp)* + EtCpH", "doubts": ["Some of these results are doubtful; see the notes after them."], "sort": "exchange of its EtCp with the face's N–H", "lengths_at_its_top_Å": {"N–H, parting": 1.43, "H–C, forming": 1.29, "Ru–N, forming": 2.11}, "reaction_energy_with_the_by_product_in_the_gas_eV": {"r²SCAN+rVV10": 1.74, "rev-vdW-DF2": 1.67, "optB88-vdW": 1.47, "HSE06-D3(BJ)": 1.69, "ωB97M-V": 1.82, "spread": "0.35 eV (20%)"}, "desorption_barrier_of_the_by_product_eV": {"r²SCAN+rVV10": 0.66, "rev-vdW-DF2": 0.56, "optB88-vdW": 0.74, "HSE06-D3(BJ)": 0.54, "ωB97M-V": 0.48, "spread": "0.26 eV (39%)"}, "vibrations": "calculated", "log10_prefactor_per_second_at_250_C": 12.3, "notes_on_the_results": {"doubts": ["A stretch of its way has no located saddle, and a higher one may lie there.", "A path with a saddle 0.18 eV lower was passed over, for its poorer product or its other stages."]}}, "notes_on_the_results": {"doubts": ["The bound molecule comes within 2.7 Å of its periodic image, so its energy includes that contact."]}}}, "inhibitor_on_the_clean_surfaces": {"TiN(100)": {"cell": "1.16 nm², 104 atoms before the gas, 3×3 k-points and 510 eV", "whole_molecule": {"held_by": "1 bond between its N and the face's Ti", "shortest_distances_Å": {"its N to the face's Ti": 2.3}, "bader_charge_of_the_bound_molecule_e": -0.01, "binding_energy_eV": {"r²SCAN+rVV10": -1.34, "rev-vdW-DF2": -1.19, "optB88-vdW": -1.32, "spread": "0.15 eV (11%)"}, "vibrations": "calculated", "desorption": {"log10_prefactor_per_second_at_250_C": 17.9, "log10_rate_constant_per_second": {"r²SCAN+rVV10": [3.2, 6.0, 7.9], "rev-vdW-DF2": [5.0, 7.5, 9.2], "optB88-vdW": [6.2, 8.0]}}}, "fastest_reaction_by_r²SCAN+rVV10_at_250_C": {"equation": "BuNH₂ → C₄H₁₀N* + H*, by N–H scission, with the H going to the face's N", "doubts": ["Some of these results are doubtful; see the notes after them."], "sort": "scission of its N–H bond at the face's N", "lengths_at_its_top_Å": {"N–H, parting": 1.48, "H–N, forming": 1.18}, "bader_charge_of_the_gas's_atoms_at_its_end_e": -0.21, "vibrations": "calculated", "log10_prefactor_per_second_at_250_C": 12.7, "notes_on_the_results": {"doubts": ["By r²SCAN+rVV10 at 250 °C its H could return within a second, so its rate holds only if that H is carried off."]}}, "other_reactions": [{"equation": "BuNH₂ → C₄H₁₀N* + H*, by C–H scission, with the H going to the face's N", "notes_on_the_results": {"doubts": ["At 250 °C its product mostly falls back."]}}, {"equation": "BuNH₂ → C₄H₁₀N* + H*, by C–H scission, on the face's metal atoms"}]}, "Si₃N₄": {"cell": "1.16 nm², 105 atoms before the gas, 1×1 k-points and 510 eV", "whole_molecule": {"held_by": "1 bond between its N and the face's Si and 1 hydrogen bond between its H and the face's N", "shortest_distances_Å": {"its N to the face's Si": 2.08, "its H to the face's N": 2.15}, "bader_charge_of_the_bound_molecule_e": 0.0, "binding_energy_eV": {"r²SCAN+rVV10": -0.91, "rev-vdW-DF2": -0.82, "optB88-vdW": -0.95, "HSE06-D3(BJ)": -0.92, "ωB97M-V": -0.92, "spread": "0.13 eV (14%)"}, "vibrations": "calculated", "desorption": {"log10_prefactor_per_second_at_250_C": 18.4, "log10_rate_constant_per_second": {"r²SCAN+rVV10": [9.2, 11.0, 12.2], "rev-vdW-DF2": [10.4, 11.9, 12.9], "optB88-vdW": [8.8, 10.6, 11.9], "HSE06-D3(BJ)": [9.2, 11.0, 12.2], "ωB97M-V": [9.2, 10.9, 12.1], "spread": [1.6, 1.3, 1.0]}}}, "fastest_reaction_by_r²SCAN+rVV10_at_250_C": {"equation": "BuNH₂ → C₄H₁₁N*, with new covalent bonds, with further changes of bonds", "doubts": ["Some of these results are doubtful; see the notes after them."], "sort": "a reaction in which the face's N–Si bond parts", "lengths_at_its_top_Å": {"N–Si, parting": 2.35, "N–Si, forming": 2.24}, "bader_charge_of_the_gas's_atoms_at_its_end_e": -0.01, "vibrations": "calculated", "log10_prefactor_per_second_at_250_C": 13.2, "notes_on_the_results": {"doubts": ["Bonds other than its own changed too, and the energies include that.", "Its reaction energy is that of a lower form of the product, to which no way was calculated."]}}, "other_reactions": [{"equation": "BuNH₂ → C₄H₁₀N* + H*, by N–H scission, opening one of the face's Si–N bonds", "notes_on_the_results": {"doubts": ["At 250 °C its product mostly falls back."]}}, {"equation": "NH₂* + BuNH₂ → C₄H₁₀N* + NH₃", "doubts": ["Some of these results are doubtful; see the notes after them."], "r²SCAN+rVV10": {"reaction_energy_with_the_by_product_in_the_gas_eV": -0.2}, "notes_on_the_results": {"doubts": ["A stretch of its way has no located saddle, and a higher one may lie there."]}}]}}, "inhibitor_layers": {"TiN(100)": {"form": "a layer of C₄H₁₀N from BuNH₂, held by N–Ti bonds (BuNH₂ → C₄H₁₀N* + ½ H₂)", "doubts": ["Some of these results are doubtful; see the notes after them."], "molecules_in_the_cell": 10, "molecules_per_nm2": 5.6, "height_Å": 7.4, "bonds_to_the_face": {"N–Ti": {"for_each_molecule": 1.0, "mean_Å": 1.93}}, "share_of_the_face_hidden_from_above": 1.0, "widest_opening_from_above_Å": 0.0, "widest_opening_with_one_missing_Å": 2.0, "energy_of_adding_the_first_eV": {"r²SCAN+rVV10": -0.93, "rev-vdW-DF2": -0.72, "optB88-vdW": -0.91, "spread": "0.21 eV (23%)"}, "loss_by_heat": {"equation": "C₄H₁₀N* → C₄H₉N + H*", "note": "In r²SCAN+rVV10 its top is crossed far faster than this, and the rate is set by the escape of what leaves.", "reaction_energy_with_the_by_product_adsorbed_eV": {"r²SCAN+rVV10": 1.16, "rev-vdW-DF2": 1.04, "optB88-vdW": 1.07, "spread": "0.12 eV (10%)"}, "reaction_energy_with_the_by_product_in_the_gas_eV": {"r²SCAN+rVV10": 2.5, "rev-vdW-DF2": 2.2, "optB88-vdW": 2.46, "spread": "0.30 eV (12%)"}, "vibrations": "calculated", "log10_rate_per_molecule_per_second": {"r²SCAN+rVV10": [-8.7, 0.1], "rev-vdW-DF2": [-5.1, -0.6, 2.5], "optB88-vdW": [-8.2, -3.1, 0.4]}}, "loss_by_H₂": {"equation": "C₄H₁₀N* + H₂ → BuNH₂ + H* (one of its paths)", "reaction_energy_with_the_by_product_in_the_gas_eV": {"r²SCAN+rVV10": 1.28, "rev-vdW-DF2": 1.15, "optB88-vdW": 1.44, "spread": "0.29 eV (23%)"}, "vibrations": "calculated"}, "notes_on_the_results": {"doubts": ["The program warned of the cell with 11 molecules (density in vacuum)."]}}, "Si₃N₄": {"doubts": ["Some of these results are doubtful; see the notes after them."], "height_Å": 4.5, "bonds_to_the_face": {"N–Si": {"for_each_molecule": 1.0, "mean_Å": 2.02}}, "hydrogen_bonds": {"its N–H to the face's N": {"for_each_molecule": 1.0, "mean_Å": 2.07}}, "share_of_the_face_hidden_from_above": 0.51, "widest_opening_from_above_Å": 5.2, "widest_opening_with_one_missing_Å": 8.0, "face's_protons_left_in_the_cell": {"N–H": 15}, "energy_of_adding_the_first_eV": {"r²SCAN+rVV10": -1.47, "rev-vdW-DF2": -1.35, "optB88-vdW": -1.51, "HSE06-D3(BJ)": -1.39}, "loss_by_heat": {"equation": "C₄H₁₁N* → C₄H₈ + H₂N* + H*", "doubts": ["Some of these results are doubtful; see the notes after them."], "reaction_energy_with_the_by_product_in_the_gas_eV": {"r²SCAN+rVV10": 0.42, "rev-vdW-DF2": 0.4, "optB88-vdW": 0.5, "HSE06-D3(BJ)": 0.58, "ωB97M-V": 0.41, "spread": "0.18 eV (43%)"}, "vibrations": "calculated", "log10_rate_per_molecule_per_second": {"r²SCAN+rVV10": [-5.8, -2.3, 0.0], "rev-vdW-DF2": [-5.3, -1.9, 0.4], "optB88-vdW": [-5.5, 0.2], "HSE06-D3(BJ)": [-7.1, -0.9], "ωB97M-V": [-6.8, -3.1, -0.7]}, "notes_on_the_results": {"doubts": ["Another proposed path, which might be lower, came to nothing in DFT.", "The layer is crowded, in that its weakest molecule gains 0.8 eV less than a lone one in r²SCAN+rVV10. Any one molecule's loss can relieve that, so a fast loss may only thin the layer."]}}, "notes_on_the_results": {"doubts": ["The layer that we call full hides 51% of the face, not counting the face's own groups, and has an opening 5.2 Å wide. Molecules in another form might fill that."]}}}, "precursor_on_a_full_layer": {"TiN(100)": {"note": "These take the layer as given, though r²SCAN+rVV10 doesn't show it to stay at 350 °C.", "cell": "1.78 nm², with 310 atoms in the slab and its layer, 2×2 k-points and a cutoff of 510 eV", "not_searched": ["The clean face's reaction Ru(EtCp)₂ → Ru(EtCp)* + EtCp* wasn't searched here.", "The clean face's reaction Ru(EtCp)₂ → C₁₄H₁₇Ru* + H*, by C–H scission, with the H going to the face's N wasn't searched here."], "whole_molecule": {"held_by": "no bond or hydrogen bond, going by distances", "shortest_distances_Å": {"its H to an inhibitor's C": 2.62}, "height_of_its_Ru_above_the_undisturbed_layer's_highest_heavy_atom_Å": 4.4, "bader_charge_of_the_bound_molecule_e": 0.0, "binding_energy_eV": {"r²SCAN+rVV10": -0.48, "rev-vdW-DF2": -0.42, "optB88-vdW": -0.65, "spread": "0.23 eV (48%)"}, "vibrations": "estimated", "desorption": {"log10_rate_constant_per_second": {"r²SCAN+rVV10": ["at once", "at once", "at once"], "rev-vdW-DF2": ["at once", "at once", "at once"], "optB88-vdW": [11.9, "at once", "at once"]}}}}, "Si₃N₄": {"note": "These take the layer as given, though r²SCAN+rVV10 doesn't show it to stay at 150 or 350 °C.", "cell": "1.16 nm², with 137 atoms in the slab and its layer, 1×1 k-points and a cutoff of 510 eV", "whole_molecule": {"held_by": "no bond or hydrogen bond, going by distances", "shortest_distances_Å": {"its H to the face's N": 2.42}, "height_of_its_Ru_above_the_undisturbed_layer's_highest_heavy_atom_Å": 0.2, "bader_charge_of_the_bound_molecule_e": -0.01, "binding_energy_eV": {"r²SCAN+rVV10": -1.11, "rev-vdW-DF2": -0.96, "optB88-vdW": -1.37, "HSE06-D3(BJ)": -1.11, "ωB97M-V": -1.29, "spread": "0.41 eV (37%)"}, "vibrations": "estimated", "desorption": {"log10_prefactor_per_second_at_250_C": 18.2, "log10_rate_constant_per_second": {"r²SCAN+rVV10": [6.3, 8.6, 10.2], "rev-vdW-DF2": [8.1, 10.1, 11.4], "optB88-vdW": [3.3, 6.1, 8.1], "HSE06-D3(BJ)": [6.4, 8.7, 10.2], "ωB97M-V": [4.2, 6.9, 8.7], "spread": [4.8, 4.0, 3.3]}}}, "fastest_reaction_by_r²SCAN+rVV10_at_250_C": {"equation": "N–H* + Ru(EtCp)₂ → N–Ru(EtCp)* + EtCpH", "doubts": ["Some of these results are doubtful; see the notes after them."], "sort": "exchange of its EtCp with the face's N–H", "lengths_at_its_top_Å": {"N–H, parting": 1.42, "H–C, forming": 1.31, "Ru–N, forming": 2.07}, "reaction_energy_with_the_by_product_in_the_gas_eV": {"r²SCAN+rVV10": 1.95, "rev-vdW-DF2": 1.86, "optB88-vdW": 1.61, "HSE06-D3(BJ)": 1.91, "ωB97M-V": 1.94, "spread": "0.34 eV (17%)"}, "desorption_barrier_of_the_by_product_eV": {"r²SCAN+rVV10": 0.96, "rev-vdW-DF2": 0.9, "optB88-vdW": 1.11, "HSE06-D3(BJ)": 0.8, "ωB97M-V": 0.72, "spread": "0.39 eV (41%)"}, "vibrations": "estimated", "log10_prefactor_per_second_at_250_C": 12.8, "notes_on_the_results": {"doubts": ["Its saddle wasn't followed down to the reactants and the products."]}}, "other_reactions": [{"equation": "[C₄H₁₀N]H* + Ru(EtCp)₂ → [C₄H₁₀N]Ru(EtCp)* + EtCpH, where the inhibitor's group is in square brackets", "doubts": ["Some of these results are doubtful; see the notes after them."], "r²SCAN+rVV10": {"reaction_energy_with_the_by_product_in_the_gas_eV": 0.99}, "notes_on_the_results": {"doubts": ["Its saddle wasn't followed down to the reactants and the products.", "Other bonds changed too, or an inhibitor was pushed up, and the energies include that."]}}], "notes_on_the_results": {"doubts": ["The search met a form of the layer that lies 0.45 eV below the one that it was given, and its energies count from that."]}}}, "precursor_on_a_layer_with_one_molecule_missing": {"TiN(100)": "Its search failed, or found no lasting reaction though the full layer's did, so no value is given."}, "run_times": {"about": "Measured hours of all the calculations that this pair draws on, most of which other records share. A card is a GPU.", "programs": ["dft", "dft", "PET-MAD-S 1.6.0", "simple-dftd3 1.7"], "r²SCAN+rVV10": {"core_hours": 2748.27, "card_hours": 0.33}, "rev-vdW-DF2": {"core_hours": 249.18}, "optB88-vdW": {"core_hours": 192.01}, "HSE06-D3(BJ)": {"core_hours": 17.89, "card_hours": 0.17}, "ωB97M-V": {"core_hours": 43.32, "card_hours": 0.31}, "searches, and other runs": {"core_hours": 1147.87, "card_hours": 0.38}}}